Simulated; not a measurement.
{"formula": "CsKSnO3", "space_group": "Cmcm", "property": "relaxed structure and formation energy", "method": {"name": "r²SCAN", "program": "dft", "known_error": "On oxides and halides in our tests, it missed measured formation enthalpies by 0.07 eV per atom and volumes by 1% on average. Its competing phases and elements may have used any of our builds. Put on one zero, their energies agreed within 0.13 meV per atom in nine of ten, but about one magnetic run in fifty ended in another state."}, "notes": ["A learned potential took the relaxation's first steps, and DFT finished it. No distortion of lower symmetry was looked for, except any that an order of spins or orbitals brings, so the crystal may be unstable against one.", "The values with spin–orbit coupling rest on a further run, with no atom moved. All the others leave it out.", "The hull is built from a list of measured and predicted phases of these elements, in the same method. Most of those were relaxed by a learned potential and then loosely by DFT, which in a few left the potential's cell as it was.", "A label such as O1 counts that element's sites, in the structure's order.", "The formation energy is relative to bcc Cs, bcc K, grey Sn and O₂ molecules.", "The gap in r²SCAN is typically 20 to 30% too narrow, by our tests."], "structure": {"cell": {"a": 6.476, "b": 12.47, "c": 5.894}, "sites": [["Cs", "4c", 0, 0.2408, 0.25], ["K", "4c", 0, 0.9137, 0.25], ["Sn", "4c", 0, 0.5498, 0.25], ["O", "4c", 0, 0.7056, 0.25], ["O", "8e", 0.2961, 0, 0]], "relaxed_in": "r²SCAN", "before_relaxation": {"source": "a calculated one, made by putting other elements into a structure from the Materials Project or the Crystallography Open Database and relaxing it with the learned potential PET-OMat", "space_group": "Cmcm", "cell": {"a": 6.596, "b": 12.702, "c": 5.956}, "sites": [["Cs", "4c", 0, 0.2477, 0.25], ["K", "4c", 0, 0.9142, 0.25], ["Sn", "4c", 0, 0.5508, 0.25], ["O", "4c", 0, 0.7058, 0.25], ["O", "8e", 0.2966, 0, 0]]}}, "values": {"formation_energy_eV_per_atom": -1.774, "energy_above_hull_meV_per_atom": 7, "cohesive_energy_eV_per_atom": 3.99, "band_gap_eV": 2.82, "gap_is_direct": false, "least_direct_gap_eV": 2.88, "density_g_per_cm3": 4.73, "volume_Å3_per_atom": 19.83, "magnetic_order": "none", "formation_energy_with_spin_orbit_eV_per_atom": -1.771, "band_gap_with_spin_orbit_eV": 2.82, "least_direct_gap_with_spin_orbit_eV": 2.88, "dimensions_of_bonding": 3, "is_polar": false, "nearest_neighbours_Å": {"Sn–O": 1.94, "K–O": 2.6, "Cs–O": 3.02}, "neighbours": {"Cs": "4 O (2 at 3.02 and 2 at 3.27 Å) [CsO₄, with angles of 92, 154 and 165°; 8 more O at 3.79 to 3.86 Å]", "K": "5 O (1 at 2.60 and 4 at 2.65 Å) [distorted KO₅ square pyramid]", "Sn": "5 O (1 at 1.94 and 4 at 2.07 Å) [SnO₅ square pyramid]", "O1": "1 Sn at 1.94 Å, 1 K at 2.60 Å and 4 Cs (2 at 3.02 and 2 at 3.27 Å)", "O2": "2 Sn at 2.07 Å (101° apart) and 2 K at 2.65 Å"}, "shortest_distances_of_other_pairs_Å": {"Sn–Sn": 3.2, "Cs–K": 3.52, "K–K": 3.65, "K–Sn": 3.66, "Cs–Sn": 3.85}, "lowest_mixture_of_other_formulas": [{"formula": "Cs2SnO3", "space_group": "Cmcm", "share_of_atoms": 0.5, "formation_energy_eV_per_atom": -1.752, "structure_is_from": "the Materials Project"}, {"formula": "K2SnO3", "space_group": "Pnma", "share_of_atoms": 0.5, "formation_energy_eV_per_atom": -1.781, "structure_is_from": "the Materials Project"}], "energy_above_that_mixture_meV_per_atom": -8}, "notes_on_the_results": {"notes": ["Through its 5 O, Sn shares edges with 2 Sn. That count leaves out Cs and K.", "The crystal lies 7 meV per atom above another structure of this formula, one from Alexandria in space group C2/c. That structure has a formation energy of −1.781 eV per atom and 19.6 Å³ per atom, and is listed with 12 atoms in its primitive cell. On its own mesh of k-points, that structure's gap is 2.8 eV in r²SCAN.", "No moments survive from a start with parallel spins.", "The band gap is indirect, from the zone-boundary point k = (0, 1, 0) to Γ. The least direct gap lies at Γ. Here k is in the reciprocal axes of the conventional cell."]}, "run_times": {"relaxation_and_ground_state": ["The learned potential PET-MAD, first guess at the structure, which DFT may not use (12 atoms): 14 s on 4 vCPUs (AMD EPYC).", "r²SCAN single point, 3 runs (12 atoms): from 12 s (36 k-points) to 26 s (48 k-points, spin-polarised) on 4 vCPUs (Intel Xeon), summing to 59 s.", "r²SCAN relaxation (12 atoms, 48 k-points, 6 steps): 22 s on 4 vCPUs (Intel Xeon).", "r²SCAN single point with band energies, 2 runs (12 atoms, 48 k-points): 15 s (bands at 8 k-points) and 49 s (bands at 63 k-points) on 4 vCPUs (Intel Xeon).", "r²SCAN+SOC single point with band energies (12 atoms, 36 k-points, bands at 11 k-points): 6 s on 16 vCPUs (AMD EPYC).", "Together these used 12 vCPU-minutes."]}}